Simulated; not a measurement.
{"formula": "BaV2O5(SeO3)", "space_group": "Pnma", "property": "the band gap in LAK, TASK, mTASK or HLE17, semilocal stand-ins for a hybrid", "method": {"name": "a meta-GGA made for gaps, starting from the crystal as relaxed in r²SCAN", "program": "VASP 6.6.1", "settings": {"functional": "HLE17"}, "run_in": "HLE17", "in_general": "Each meta-GGA is self-consistent on the ground state's structure and magnetic order, without spin–orbit coupling. Against measured gaps, our mean signed errors for s–p semiconductors and for insulators over 4.5 eV were: TASK +0.1 and −0.5 eV, mTASK +0.4 and +0.5, LAK −0.2 and −2.4, HLE17 −0.3 and −1.7, and r²SCAN −0.6 and −2.5. All were low for oxides with empty d shells, and TASK averaged −0.7 in oxides and fluorides. VASP gives the levels, and our own scripts find the band edges. Any check in GPAW calls Libxc through a wrapper of our own for LAK and HLE17, and makes some of its PAW files afresh.", "caveats": ["HLE17's authors scaled its exchange and correlation empirically, partly to match semiconductors' measured band gaps, and this crystal may have been among those used."]}, "structure": {"cell": {"a": 14.051, "b": 5.366, "c": 9.02}, "sites": [["Ba", "4c", 0.0784, 0.25, 0.199], ["V", "4c", 0.2868, 0.25, 0.4404], ["V", "4c", 0.3391, 0.25, 0.0313], ["Se", "4c", 0.1021, 0.25, 0.7798], ["O", "4c", 0.2754, 0.25, 0.1878], ["O", "4c", 0.3043, 0.25, 0.614], ["O", "4c", 0.451, 0.25, 0.079], ["O", "4c", 0.4851, 0.25, 0.7373], ["O", "8d", 0.112, 0.0041, 0.9061], ["O", "8d", 0.1932, 0.0133, 0.4226]], "relaxed_in": "r²SCAN", "starting_structure": "a measured one from the Crystallography Open Database"}, "values": {"band_gap_in_HLE17_in_eV": 1.91, "excess_of_the_least_direct_gap_over_the_band_gap_in_HLE17_in_eV": 0.07}, "notes_on_the_results": {"notes": ["Band gap in HLE17, by VASP, on the structure that r²SCAN gave: 1.91 eV, indirect, from the zone-boundary point k = (0, 0.5, 0.5) to Γ. The least direct gap is 1.98 eV, at Γ. Here k is in the reciprocal axes of the conventional cell.", "Band gap in r²SCAN itself, by our DFT code in the ground state: 2.13 eV, indirect, from the zone-boundary point k = (0, 0.5, 0.5) to Γ."]}, "run_times": {"this_calculation": ["VASP, HLE17 ground state and band-edge search (48 atoms, 16 k-points): 85 min on 16 vCPUs (AMD EPYC)."]}}